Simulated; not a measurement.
{"formula": "LiCaP", "space_group": "Pnma", "property": "Bader charges", "method": {"name": "r²SCAN, with Bader's analysis of the density", "program": "our DFT code", "known_error": "In our tests on over 100 crystals, our DFT code's and VASP's mean charges of an element differed by 0.01 e in the median, and by about 0.3 e at most, in perchlorates, where our DFT code's match a calculation with all the electrons."}, "notes": ["A Bader charge is not an oxidation state: in a salt it's usually smaller, and in an alloy it also counts how the atoms share the space.", "Our own script averages the atoms' charges, and gives any maximum of the density on a bond between two like atoms of a non-metal or metalloid to those atoms.", "The remaining notes are on the crystal's structure and ground state.", "The gap in r²SCAN is typically 20 to 30% too narrow, by our tests."], "caution": "The crystal's structure or ground state is in some doubt; see the notes after the results.", "structure": {"cell": {"a": 7.057, "b": 4.191, "c": 7.711}, "sites": [["Li", "4c", 0.1465, 0.25, 0.0677], ["Ca", "4c", 0.0151, 0.25, 0.6967], ["P", "4c", 0.2688, 0.25, 0.3971]], "relaxed_in": "r²SCAN", "starting_structure": "a calculated one from the Materials Project"}, "values": {"mean_charges_e": {"Li": 0.85, "Ca": 1.4, "P": -2.26}, "mean_basin_volumes_Å3": {"Li": 3.6, "Ca": 14.2, "P": 39.2}}, "ground_state": {"method": "r²SCAN", "program": "our DFT code", "energy_above_hull_meV_per_atom": 0, "magnetic_order": "none"}, "notes_on_the_results": {"notes": ["The remaining notes are on the crystal's structure and ground state.", "Only estimates put some other structures of this formula higher, so one may still be lower. They rest partly on a stored DFT result in our DFT code's r²SCAN+rVV10, shifted by a fit to the scale of our DFT code's r²SCAN, and partly on a structure that a learned potential relaxed, and DFT didn't."]}, "run_times": {"this_property": ["Our DFT code, r²SCAN single point with Bader charges (12 atoms, 168 k-points): 7 s on 4 vCPUs (AMD EPYC)."]}}